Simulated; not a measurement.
{"formula": "NaEuVO4", "space_group": "Cmcm", "property": "Mössbauer parameters", "of": {"nucleus": "151Eu"}, "method": {"name": "r²SCAN", "program": "dft", "known_error": "In our tests its isomer shifts missed 26 measured ones by 1.3 mm/s on average, of a range of 14."}, "notes": ["The parameters are for atoms at rest. Velocities are for the γ ray of 21.54 keV. The coupling is eQVzz, for the ground level's tabulated quadrupole moment Q of +903 mb (Stone, IAEA, INDC(NDS)-0833, 2021).", "The isomer shift is against EuF₃, from the density at the nucleus by a straight line that is fitted to the measured shifts of 26 sites. It spreads the shifts of Eu(II) about half as widely again as they are measured. For Eu(III) it has held only in oxides and a fluoride. Beside Cl and Br, r²SCAN left that ion partly divalent, and its shift 4 mm/s too low. We haven't compared this nucleus's calculated couplings with measured ones.", "Spin–orbit coupling is left out, which can move the gradients at and beside Eu. In our tests it moved some heavy elements' by next to nothing, and Bi's in Bi₂Se₃ by over half.", "The gradients are those of the magnetic state, whose order, uneven filling of the orbitals or slight distortion can give a site a gradient or an asymmetry that the structure's symmetry forbids.", "In a metal, Eu that is really trivalent or of intermediate valence can come out too nearly divalent, with a shift that is several mm/s too low.", "The remaining notes are on the crystal's structure and ground state.", "r²SCAN can make the volume of a compound of divalent Eu 5% too small.", "r²SCAN can choose the wrong magnetic order in a metal."], "caution": "The crystal's structure or ground state is in some doubt; see the notes after the results.", "values": {"sites": {"Eu": {"isomer_shift_mm_per_s": -9.5, "quadrupole_coupling_mm_per_s": 7.82, "Vzz_1e21_V_per_m2": 6.22, "asymmetry": 0.12, "Vzz_axis": "along a"}}}, "structure": {"cell": {"a": 6.019, "b": 9.441, "c": 7.297}, "sites": [["Na", "4c", 0, 0.3242, 0.25], ["Eu", "4a", 0, 0, 0], ["V", "4c", 0, 0.6452, 0.25], ["O", "8f", 0, 0.2517, 0.5581], ["O", "8g", 0.2352, 0.5348, 0.25]], "relaxed_in": "r²SCAN", "starting_structure": "a calculated one from the Open Quantum Materials Database"}, "ground_state": {"method": "r²SCAN", "program": "dft", "energy_above_hull_meV_per_atom": 18, "magnetic_order": "ferromagnetic"}, "notes_on_the_results": {"notes": ["No hyperfine field is given, since in our tests at Eu and Gd its contact part was 3 to 8 times the whole measured field.", "The remaining notes are on the crystal's structure and ground state.", "r²SCAN puts europium's filled 4f states too high, which often closes a gap, and then makes its magnetic order unreliable. In that functional the crystal's electrons nearly fill whole bands, so the real one may well be a semiconductor."]}, "run_times": {"this_property": ["r²SCAN single point with electric field gradients, 2 runs (14 atoms, spin-polarised): 24 s (480 k-points) and 86 s (1,008 k-points) on 16 vCPUs."]}}